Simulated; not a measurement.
{"title": "CF₃I breaking its C–I bond, on bare monoclinic WO₃(001)", "sort": "an etchant's dissociation", "process": "chemical etching, by neutral molecules or atoms in a vacuum, with no ions, light or solvent", "equation": "the surface + CF₃I(g) → CF₃ (on 1 O) + I (on 1 W)", "notation": "A star marks an atom that is bound to the rest of the solid, a dot a dangling bond, and (g) one molecule or atom in the gas.", "surface": "bare monoclinic WO₃(001).", "molecules": ["CF₃I, trifluoroiodomethane"], "series": [{"series": "A molecule breaks one of its bonds on a bare surface (the surface: bare monoclinic WO₃(001))", "what_changes": "the etchant", "here": "CF₃I"}, {"series": "A molecule breaks one of its bonds on a bare surface (the etchant: CF₃I)", "what_changes": "the surface and its site", "here": "bare monoclinic WO₃(001)"}], "method": {"slab": "The slab was cut from the bulk crystal, with 4 layers of octahedra, of which the lowest 2 are held. Half of the outer W keep their upright O. Its back is bare and relaxed. For this record DFT relaxed all but the 64 held atoms of the slab's 128 (W₃₂O₉₆), in a periodic cell of 10.42 by 10.42 Å at 90° (1.08 nm²) that is 32.5 Å high.", "dft": "Plane-wave PAW DFT, with a cutoff of 570 eV (around which the plane waves fade out), a 2×2 mesh of k-points shifted from Γ by 0.5 and 0.5 of a step, Gaussian smearing of 0.01 eV and a dipole correction. Each gas is one molecule in a box, at the same cutoff. Structures were converged on r²SCAN+rVV10's own forces, to 0.03 eV/Å unless a doubt says otherwise, by our optimiser, in which a learned potential only chooses the next point. Each energy is then a single point with a search for lower electronic states, magnetic ones included. The values in HSE06-D3(BJ), rev-vdW-DF2 and RPBE are such single points on r²SCAN+rVV10's structures, and not those methods' own minima or saddles. RPBE has no dispersion term, so can put a state that dispersion binds, as it does a large adsorbed molecule, far too high.", "search": "Paths were searched with the potential PET-MAD (PET-MAD-S 1.6, learned from r²SCAN without spin), with D3(BJ) added. From 9 choices of reacting atoms it relaxed 112 poses with the bonds half made, tried to climb from 22 of them to saddles, and drove the bonds from 10 other starts, and found 13 paths, repeats included. 2 of the lowest paths were then tried in DFT. The record gives one that runs downhill from the gas if there is one, and otherwise the lowest, preferring those without side reactions. Each saddle has a negative curvature in DFT, and was followed down on both sides. A lower path, or another reaction altogether, may exist. Any barrier between the gas and the path's start wasn't searched for in DFT. Beside those counts, a second search from 40 new starts, with another learned potential, offered DFT no further path. The lowest product was sought from poses of the whole gas, and then by 428 relaxations in another learned potential, with the fragments set down at random sites or as in like cases' products. DFT relaxed 4 of the forms that those searches gave. The times that are listed leave out those searches' runs on the potentials.", "zero_point_terms": "They are harmonic, from the vibrations of 13 atoms at and around the reacting bonds, with all the others held.", "warnings": "The optimiser's points go through the program's interface for dynamics, which can warn of a trajectory's energy whenever the search jumps to an unrelated structure. A real change of electronic state at a given structure shows against its single point, and is then listed as a doubt."}, "known_errors": ["This sort of step hasn't been checked against measurements. Where 17 saddles from the same search were set against experiments, mostly for small molecules on silicon and metals, r²SCAN+rVV10's energy from the gas was off by 0.38 eV on average (70% of their mean size), and too low in 16.", "In a random 44 steps with a whole barrier, a harder search from another seed moved that by a mean 0.04 eV (3%), and lowered no highest saddle by over 0.05 eV, but in two it found only a barrier 0.3 or 0.5 eV (5 or 48%) higher. Of eight with a partial or stray path, it lowered one by 1.05 eV (75% of those barriers' mean). Of 11 with no barrier, it gave a saddle in one. ", "Energies are electronic ones, extrapolated to no smearing, with no zero-point, thermal or entropy terms and no spin–orbit coupling. They hold for this slab and coverage, and the slab's size wasn't varied for this case.", "The usual search tries only some starts, at nearby pairs of sites, so for a dissociation it can miss a much easier route, such as an attack from another side or by a farther atom."], "doubts": ["The crystal's relaxed lattice is up to 2.5% from the measured one (Acta Cryst. B 25, 1420), and the slab's W planes lie 3 to 4% further apart than in that relaxed crystal.", "Some of these results are doubtful; see the notes after them."], "reacting_bonds": {"mechanism_searched": "One C–I bond parts. The halves were drawn towards open atoms of the surface, but are free to end anywhere, or to part further.", "site_and_mechanism": "with I drawn to W and C to O", "bonds_to_break": ["I133–C129"], "pairs_that_the_search_drew_together": ["W107–I133", "O125–C129"]}, "outcome": "One saddle was found on the path. The lowest product found with no other bond of the gas parted is another form of CF₃ (on 1 O) + I (on 1 W).", "values": [{"quantity": "barrier", "definition": "The energy of the saddle less that of the path's start.", "eV": {"r²SCAN+rVV10": 2.22, "HSE06-D3(BJ)": 2.67, "rev-vdW-DF2": 2.13, "RPBE": 2.35}, "agreement": "The slab's 3 methods with dispersion span 0.54 eV, or 24% of r²SCAN+rVV10's value.", "zero_point_term_to_add_eV": {"r²SCAN+rVV10": -0.02}}, {"quantity": "saddle's energy from the gas", "definition": "The energy of the saddle less that of the reactants apart. It's negative where the saddle lies below the gas's level.", "eV": {"r²SCAN+rVV10": 1.58, "HSE06-D3(BJ)": 2.04, "rev-vdW-DF2": 1.67, "RPBE": 2.69}, "agreement": "The slab's 3 methods with dispersion agree on the sign, and span 0.46 eV, or 29% of r²SCAN+rVV10's value. RPBE, without dispersion, has the same sign as r²SCAN+rVV10.", "zero_point_term_to_add_eV": {"r²SCAN+rVV10": 0.01}}, {"quantity": "reverse barrier", "definition": "The energy of the saddle less that of the path's end.", "eV": {"r²SCAN+rVV10": 2.31, "HSE06-D3(BJ)": 2.53, "rev-vdW-DF2": 2.1, "RPBE": 1.94}, "agreement": "The slab's 3 methods with dispersion span 0.43 eV, or 19% of r²SCAN+rVV10's value.", "zero_point_term_to_add_eV": {"r²SCAN+rVV10": -0.05}}, {"quantity": "largest rise", "definition": "Each method's own largest rise from one state to a later one, between the reactants and the products, among the states that it calculated. In r²SCAN+rVV10 it's from the path's start to the saddle.", "eV": {"r²SCAN+rVV10": 2.22, "HSE06-D3(BJ)": 2.67, "rev-vdW-DF2": 2.13, "RPBE": 2.69}, "agreement": "The slab's 3 methods with dispersion span 0.54 eV, or 24% of r²SCAN+rVV10's value.", "zero_point_term_to_add_eV": {"r²SCAN+rVV10": -0.02}}, {"quantity": "adsorption energy", "definition": "The energy of the path's start less that of the reactants apart. It's negative where the gas binds, before it reacts. Only places near the reacting sites were searched.", "eV": {"r²SCAN+rVV10": -0.64, "HSE06-D3(BJ)": -0.63, "rev-vdW-DF2": -0.46, "RPBE": 0.34}, "agreement": "The slab's 3 methods with dispersion agree on the sign, and span 0.18 eV, or 28% of r²SCAN+rVV10's value. RPBE, without dispersion, has the opposite sign to r²SCAN+rVV10.", "zero_point_term_to_add_eV": {"r²SCAN+rVV10": 0.02}}, {"quantity": "reaction energy", "definition": "The energy of the path's end less that of the reactants apart. It's negative where the step releases energy. The product is the minimum in which this path ends, and may not be the lowest.", "eV": {"r²SCAN+rVV10": -0.73, "HSE06-D3(BJ)": -0.49, "rev-vdW-DF2": -0.43, "RPBE": 0.74}, "agreement": "The slab's 3 methods with dispersion agree on the sign, and span 0.30 eV, or 41% of r²SCAN+rVV10's value. RPBE, without dispersion, has the opposite sign to r²SCAN+rVV10.", "zero_point_term_to_add_eV": {"r²SCAN+rVV10": 0.06}}, {"quantity": "reaction energy to the lowest product found", "definition": "The energy of the same bond's splitting, to the lowest product of a separate search over sites and conformers, which a learned potential proposed and DFT relaxed. No path to that product was calculated. This case's series take this value. In it C129 is bonded to F130, O128, F131 and F132; I133 is bonded to W107.", "eV": {"r²SCAN+rVV10": -0.97, "HSE06-D3(BJ)": -0.63, "rev-vdW-DF2": -0.62, "RPBE": 0.79}, "agreement": "The slab's 3 methods with dispersion agree on the sign, and span 0.35 eV, or 36% of r²SCAN+rVV10's value. RPBE, without dispersion, has the opposite sign to r²SCAN+rVV10."}], "rate_constants": {"about": "log₁₀ of rates in s⁻¹ over one saddle at one site, by harmonic transition-state theory. Each takes its method's energies, and r²SCAN+rVV10's quantum vibrations of the atoms that the zero-point terms cover, with those under 50 cm⁻¹ raised to that. The spread is that of the methods with dispersion. It isn't the whole error, since tunnelling, other paths, anharmonic motion and the other atoms' entropy are left out. None is given where a barrier is too low for the theory, or from a molecule that the method binds by under 3kT. They haven't been checked against measurements, and aren't rates of growth or etching.", "tables": [{"of": "From the gas over the saddle. It's for a free site and an ideal gas at 1 Torr, and holds while adsorbed molecules mostly desorb again. None is given where they would mostly fill the site.", "rates": [{"celsius": 25, "log10_per_second": {"r²SCAN+rVV10": -26.5, "HSE06-D3(BJ)": -34.3, "rev-vdW-DF2": -28.1, "RPBE": -45.3}, "spread_in_decades": 7.8}, {"celsius": 250, "log10_per_second": {"r²SCAN+rVV10": -14.6, "HSE06-D3(BJ)": -19.0, "rev-vdW-DF2": -15.5, "RPBE": -25.3}, "spread_in_decades": 4.4}, {"celsius": 600, "log10_per_second": {"r²SCAN+rVV10": -8.0, "HSE06-D3(BJ)": -10.7, "rev-vdW-DF2": -8.6, "RPBE": -14.4}, "spread_in_decades": 2.7}]}, {"of": "From the path's start over the saddle. The molecule can desorb instead, so this doesn't rank gases by how readily they react.", "rates": [{"celsius": 25, "log10_per_second": {"r²SCAN+rVV10": -24.7, "HSE06-D3(BJ)": -32.4, "rev-vdW-DF2": -23.3, "RPBE": null}, "spread_in_decades": 9.1}, {"celsius": 250, "log10_per_second": {"r²SCAN+rVV10": -8.6, "HSE06-D3(BJ)": -13.0, "rev-vdW-DF2": -7.8, "RPBE": null}, "spread_in_decades": 5.2}, {"celsius": 600, "log10_per_second": {"r²SCAN+rVV10": -0.1, "HSE06-D3(BJ)": -2.7, "rev-vdW-DF2": 0.4, "RPBE": null}, "spread_in_decades": 3.1}]}, {"of": "Backwards from the path's end over the saddle.", "rates": [{"celsius": 25, "log10_per_second": {"r²SCAN+rVV10": -25.3, "HSE06-D3(BJ)": -29.0, "rev-vdW-DF2": -21.9, "RPBE": -19.2}, "spread_in_decades": 7.1}, {"celsius": 250, "log10_per_second": {"r²SCAN+rVV10": -8.7, "HSE06-D3(BJ)": -10.8, "rev-vdW-DF2": -6.7, "RPBE": -5.2}, "spread_in_decades": 4.1}, {"celsius": 600, "log10_per_second": {"r²SCAN+rVV10": 0.2, "HSE06-D3(BJ)": -1.1, "rev-vdW-DF2": 1.3, "RPBE": 2.2}, "spread_in_decades": 2.4}]}]}, "notes": ["Where two minima follow each other on the path, the saddle between them wasn't located. They can differ in conformation or in bonding.", "HSE06-D3(BJ)'s values are less sure, since the program warned of the surface before the step, the path's start, the saddle, intermediate 1 and the path's end (dispersion reference change).", "D3's coefficients for W switch near these structures, by a step of about 0.15 eV for each such atom, so HSE06-D3(BJ)'s values, and any that build on them, are less sure."], "states": {"about": "All of these are r²SCAN+rVV10's, unless a key names another method. An atom's number is its place in the cell, and a bonded neighbour is any atom within about 1.3 times the sum of the covalent radii, which at a saddle can be a mere contact. Energies count from the surface before the step, with any arriving gas far away. An imaginary wavenumber is from DFT's curvature along a direction that the optimiser's model gave, so its size is a lower limit. Stiff vibrations are the harmonic ones above 1300 cm⁻¹, of the atoms around the reacting bonds alone. Atoms' moments are Hirshfeld's. A slab's gap and edges are those of the whole thin slab at its k-points, surface states and underside included, so they aren't the material's own. Those points omit Γ, so they can overstate even the slab's gap, and serve only to compare states. Where a molecule has no bound empty level, its LUMO is a state of its box. The dipole is the whole cell's, and is positive where its positive end is on top.", "in_order": [{"state": "the surface before the step", "is": "a minimum", "bonded_neighbours_Å": {"W107": "O95 1.73, O101 1.85, O121 1.87, O105 1.90, O123 1.92", "O125": "W118 1.69"}, "bader_charges_e": {"W107": 3.13, "O125": -0.79}, "gap_eV": {"r²SCAN+rVV10": 2.05, "HSE06-D3(BJ)": 2.95}, "band_edges_from_the_vacuum_eV": {"r²SCAN+rVV10": {"highest_filled": -8.37, "lowest_empty": -6.32}, "HSE06-D3(BJ)": {"highest_filled": -9.12, "lowest_empty": -6.17}}, "dipole_e_Å": -0.01}, {"state": "the arriving gas", "is": "a molecule of CIF₃", "lengths_Å": {"I133–C129": 2.16}, "bonded_neighbours_Å": {"C129": "F132 1.33, F131 1.33, F130 1.33, I133 2.16", "I133": "C129 2.16"}, "bader_charges_e": {"C129": 1.86, "I133": 0.13}, "homo_lumo_gap_eV": {"r²SCAN+rVV10": 4.68, "HSE06-D3(BJ)": 5.56}}, {"state": "the path's start", "is": "a minimum", "energy_eV": -0.64, "lengths_Å": {"I133–C129": 2.18, "W107–I133": 3.42, "O125–C129": 3.24}, "bonded_neighbours_Å": {"W107": "O95 1.73, O101 1.85, O121 1.87, O105 1.90, O123 1.92", "O125": "W118 1.69", "C129": "F130 1.32, F131 1.32, F132 1.33, I133 2.18", "I133": "C129 2.18"}, "bader_charges_e": {"W107": 3.11, "O125": -0.81, "C129": 1.89, "I133": 0.18, "sum over the atoms from the gas": 0.08}, "gap_eV": {"r²SCAN+rVV10": 1.63, "HSE06-D3(BJ)": 2.28}, "dipole_e_Å": 0.15}, {"state": "the saddle", "is": "a saddle", "energy_eV": 1.58, "lengths_Å": {"I133–C129": 3.1, "W107–I133": 3.04, "O125–C129": 2.2}, "imaginary_wavenumber_per_cm": 228, "stiff_vibrations_per_cm": [1322, 1410], "bonded_neighbours_Å": {"W107": "O95 1.75, O101 1.87, O121 1.88, O105 1.92, O123 1.92, I133 3.04", "O125": "W118 1.73", "C129": "F131 1.28, F130 1.28, F132 1.29", "I133": "W107 3.04"}, "bader_charges_e": {"W107": 3.09, "O125": -0.86, "C129": 2.34, "I133": -0.25, "sum over the atoms from the gas": 0.14}, "moments_muB": {"cell": 0.0, "I133": 0.32, "C129": -0.18}, "gap_eV": {"r²SCAN+rVV10": 0.66, "HSE06-D3(BJ)": 1.38}, "dipole_e_Å": 0.38}, {"state": "intermediate 1", "is": "a minimum", "energy_eV": -0.7, "lengths_Å": {"I133–C129": 3.83, "W107–I133": 2.83, "O125–C129": 1.35}, "bonded_neighbours_Å": {"W107": "O95 1.78, O123 1.83, O121 1.87, O105 1.94, O101 2.00, I133 2.83", "O125": "C129 1.35, W118 1.89", "C129": "F131 1.32, F130 1.34, F132 1.34, O125 1.35", "I133": "W107 2.83"}, "bader_charges_e": {"W107": 3.04, "O125": -1.14, "C129": 2.57, "I133": -0.35, "sum over the atoms from the gas": 0.23}, "gap_eV": {"r²SCAN+rVV10": 0.12, "HSE06-D3(BJ)": 0.55}, "dipole_e_Å": -0.31}, {"state": "the path's end", "is": "a minimum", "energy_eV": -0.73, "lengths_Å": {"I133–C129": 4.13, "W107–I133": 2.83, "O125–C129": 1.35}, "bonded_neighbours_Å": {"W107": "O95 1.78, O123 1.83, O121 1.86, O105 1.95, O101 2.01, I133 2.83", "O125": "C129 1.35, W118 1.89", "C129": "F131 1.32, F130 1.34, F132 1.34, O125 1.35", "I133": "W107 2.83"}, "bader_charges_e": {"W107": 3.03, "O125": -1.14, "C129": 2.56, "I133": -0.35, "sum over the atoms from the gas": 0.23}, "gap_eV": {"r²SCAN+rVV10": 0.11, "HSE06-D3(BJ)": 0.54}, "dipole_e_Å": -0.32}]}, "structures": {"about": "Positions in Å of the reacting groups and the atoms that hold them, with the vacuum along +z. The minima and saddles are r²SCAN+rVV10's. The slab is periodic in its plane, so two bonded atoms may be printed a cell apart.", "the path's start": "O95 9.06 6.17 17.77; O101 10.85 7.31 19.61; O105 10.57 4.70 19.62; W107 9.39 6.18 19.46; W118 12.10 8.70 20.17; O121 8.27 7.56 20.05; O123 8.04 4.97 20.09; O125 12.07 8.41 21.83; C129 9.38 7.89 23.57; F130 8.19 7.81 24.15; F131 10.27 8.31 24.46; F132 9.31 8.78 22.58; I133 9.98 5.93 22.82", "the saddle": "O95 9.11 6.12 17.79; O101 10.89 7.31 19.53; O105 10.58 4.67 19.63; W107 9.40 6.18 19.51; W118 12.11 8.68 20.09; O121 8.27 7.61 19.94; O123 8.01 4.98 20.05; O125 12.00 8.42 21.80; C129 10.49 9.20 23.19; F130 9.22 9.28 22.99; F131 10.89 8.69 24.29; F132 11.07 10.32 22.91; I133 9.83 6.25 22.52", "the path's end": "O95 9.20 6.17 17.80; O101 10.94 7.29 19.60; O105 10.58 4.67 19.62; W107 9.29 6.14 19.57; W118 12.11 8.64 19.83; O121 8.27 7.66 19.87; O123 7.91 4.99 19.94; O125 12.14 8.47 21.72; C129 12.49 9.26 22.75; F130 11.83 10.43 22.71; F131 12.22 8.66 23.90; F132 13.81 9.53 22.72; I133 9.72 6.22 22.37"}, "notes_on_the_results": {"doubts": ["The program warned of the lowest product in HSE06-D3(BJ) (dispersion reference change).", "The single point of the saddle has a force of 0.35 eV/Å, where the run that made its structure had 0.02. That run had no spin, and the single point has moments."]}, "run_times": ["search for the step's paths with the learned potential PET-MAD and D3(BJ) (133 atoms): 3,767 s on 16 vCPUs (Intel Xeon).", "starts for a second search with the learned potential PET-MAD and D3(BJ) (133 atoms): 464 s on 8 vCPUs (Intel Xeon).", "searches for saddles and their ends with a learned potential, and not DFT (133 atoms): 137 s on one shared H100.", "r²SCAN+rVV10 relaxation, with the learned potential PET-MAD choosing the steps, 9 runs (128 to 133 atoms): 177 to 1,452 s each on 16 vCPUs (AMD EPYC, AMD EPYC 9755, Intel Xeon, Intel Xeon 6975P-C, Intel Xeon Platinum 8488C).", "r²SCAN+rVV10 single point, with a search for lower electronic states, 13 runs (128 to 133 atoms): 343 to 1,612 s each on 16 vCPUs (AMD EPYC, AMD EPYC 9755, Intel Xeon, Intel Xeon 6975P-C).", "r²SCAN+rVV10 relaxation of a molecule in the DFT code, with the learned potential PET-MAD choosing the steps (5 atoms): 33 s on 8 vCPUs (Intel Xeon).", "r²SCAN+rVV10 single point of a molecule in the DFT code, with a search for lower electronic states (5 atoms): 36 s on 8 vCPUs (Intel Xeon).", "r²SCAN+rVV10 search for saddles and their ends in the DFT code, with the learned potential PET-MAD choosing the steps, 2 runs (133 atoms): 11,134 to 54,098 s each on 16 vCPUs (AMD EPYC).", "rev-vdW-DF2 single point, with a search for lower electronic states, 2 runs (128 to 133 atoms): 258 to 998 s each on 16 vCPUs (AMD EPYC 9755).", "RPBE single point, with a search for lower electronic states, 2 runs (128 to 133 atoms): 170 to 888 s each on 16 vCPUs (Intel Xeon 6975P-C).", "HSE06-D3(BJ) single point, with a search for lower electronic states, 2 runs (128 to 133 atoms): 37 to 41 s each on one H100.", "rev-vdW-DF2 single point of a molecule in the DFT code, with a search for lower electronic states (5 atoms): 27 s on 8 vCPUs (AMD EPYC).", "RPBE single point of a molecule in the DFT code, with a search for lower electronic states (5 atoms): 19 s on 8 vCPUs (AMD EPYC).", "HSE06-D3(BJ) single point of a molecule in the DFT code, with a search for lower electronic states (5 atoms): 36 s on 8 vCPUs (AMD EPYC).", "rev-vdW-DF2 single points on 4 structures in the DFT code, with a search for lower electronic states (133 atoms): 2,572 s on 16 vCPUs (Intel Xeon 6975P-C).", "RPBE single points on 4 structures in the DFT code, with a search for lower electronic states (133 atoms): 2,117 s on 16 vCPUs (Intel Xeon 6975P-C).", "HSE06-D3(BJ) single points on 4 structures in the DFT code, with a search for lower electronic states (133 atoms): 173 s on one H100.", "r²SCAN+rVV10 force constants by finite differences in the DFT code, 5 runs (128 to 133 atoms): 2,846 to 3,539 s each on 16 vCPUs (Intel Xeon, Intel Xeon 6975P-C).", "r²SCAN+rVV10 force constants by finite differences in the DFT code (5 atoms): 164 s on 8 vCPUs (AMD EPYC)."]}